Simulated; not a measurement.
{"formula": "Tl4Sc3NpTe8", "space_group": "R-3m", "property": "band gap", "method": {"name": "HSE06, without phonons or spin–orbit coupling", "program": "dft", "known_error": "We have no test on such magnets, and in our tests on four magnetic dioxides of actinides HSE06 missed the measured gap by 0.3 eV on average."}, "notes": ["Spin–orbit coupling, which is left out, may narrow or close this gap.", "In our tests on 202 insulators with thallium, it took 0.15 eV off the gap in the median, and up to 1.0.", "HSE06 with spin–orbit coupling isn't set up here for magnets.", "The remaining notes are on the crystal's structure and ground state.", "A partly filled 5f shell has several states in r²SCAN, and a calculation can end in one that is up to 0.1 eV per atom above the lowest, with another gap and another ranking of the magnetic orders.", "The ground state's moments on neptunium are the spins alone, without the orbital moments that spin–orbit coupling brings. The real moments on neptunium, and their order, may be quite different, or they may vanish.", "The ground state's band edges weren't searched for again with spin–orbit coupling, so its gap with that may be too wide. The ground state's two gaps alone don't show whether spin–orbit coupling has inverted the bands.", "r²SCAN+rVV10 can choose the wrong magnetic order, or give one to a crystal that really has none."], "caution": "The crystal's structure or ground state is in some doubt; see the notes after the results.", "values": {"band_gap_eV": 0.66, "gap_type": null, "least_direct_gap_eV": null, "band_gap_with_spin_orbit_eV": null}, "structure": {"cell": {"a": 8.615, "c": 24.106}, "sites": [["Tl", "3a", 0, 0, 0], ["Tl", "9e", 0.5, 0, 0], ["Sc", "9d", 0.5, 0, 0.5], ["Np", "3b", 0, 0, 0.5], ["Te", "6c", 0, 0, 0.2343], ["Te", "18h", 0.1589, 0.8411, 0.0966]], "relaxed_in": "r²SCAN+rVV10", "starting_structure": "a calculated one from the Alexandria database"}, "ground_state": {"method": "r²SCAN+rVV10", "program": "dft", "energy_above_hull_meV_per_atom": 13, "band_gap_eV": 0.45, "band_gap_with_spin_orbit_eV": 0.24, "magnetic_order": "antiferromagnetic", "kind_of_order_is_decided_in_this_method": false}, "notes_on_the_results": {"notes": ["Whether the gap is direct is left open, since the calculated cell, of 32 atoms, is nearly 8 copies of a smaller one, whose bands it folds together.", "The remaining notes are on the crystal's structure and ground state.", "The magnetic order is undecided, since the lowest states are too close to rank with confidence."]}, "run_times": {"this_property": ["HSE06 single point with band energies, with its SCF unconverged, 2 runs (32 atoms, 4 k-points, bands at 4 k-points, spin-polarised): 5.7 to 9.2 min each on 32 vCPUs (Intel Xeon).", "PBEsol+U single point, 2 runs (32 atoms, 4 k-points, spin-polarised): 23 to 82 s each on 4 vCPUs (AMD EPYC).", "PBEsol+U search for the lowest filling of the orbitals (32 atoms, 4 k-points, spin-polarised, light settings): 8.5 min on 4 vCPUs (AMD EPYC).", "HSE06 single point with band energies (32 atoms, 4 k-points, bands at 4 k-points, spin-polarised): 12 min on 32 vCPUs (AMD EPYC).", "Together these used 15 vCPU-hours."]}}